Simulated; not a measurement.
{"what": "Modifying a surface, as before an etch: added HCl, on GaN(10-10), with one OH on each top Ga and one H on each top N", "coverage": "6 HCl molecules in the cell, which is 6.1 per nm², or 1 for each (1×1) cell of the unreconstructed face", "series": "The coverage changes, through 1, 2, 4, 6 and 8 in the cell.", "method": "Plane-wave PAW DFT in our DFT code, with a smooth cutoff centred on 570 eV, a Γ-centred 2×2 mesh, a dipole correction, and Gaussian smearing of 0.02 eV, extrapolated to zero. Slabs and gases were relaxed in r²SCAN+rVV10. RPBE, rev-vdW-DF2 and HSE06 are single points on the r²SCAN+rVV10 structures and lattice, and of those only rev-vdW-DF2 has dispersion. The cell keeps the untreated lattice, so a modified layer can be strained. Energies have no zero-point, thermal or spin–orbit terms, and none is a barrier. Each slab's energy had a search for lower electronic states, spin-polarised ones included (a lighter one in HSE06). Each gas is the lowest of a few shapes, in each functional's own lowest spin, which needn't be the measured ground state.", "starting_surface": "Ga₄₈H₂₄N₄₈O₁₂, over 98.6 Å². The slab was cut from the bulk crystal, with 4 bilayers and the same ending on its back. That and the lowest 2 bilayers are held. The best arrangements from annealing with the learned potential PET-MAD-S were at most 0.01 eV lower in DFT.", "search": "Basin hopping with short anneals, on the learned potentials PET-MAD-XS and PET-MAD-S (1.6), which have no spin, tried 16,416 structures, with the added atoms on the surface, in its bonds and beneath it. From the lowest, 200 more were tried on another learned potential. The lowest structures at a lower coverage (repeated at other sites), at a neighbouring coverage (after a further search) and with other added elements were also tried here, first on a learned potential. The structure shown was missed by this coverage's own search, and found by a further search from a neighbouring coverage's lowest. The surface's own atoms could move, but none was added or lost. A structure didn't count if a molecule had come off (but for a hydride that hydrogen bonds hold), if two like added atoms had bonded, if one lay among the held atoms, or if it stood over 6 Å above the starting top. DFT calculated 28 of them and relaxed 22, with PET-MAD-S choosing the optimiser's steps. The lowest in this cell needn't be the real surface's form, nor one that it can reach.", "known_errors": "This surface's values haven't been checked against measurements. On elemental metals, r²SCAN+rVV10 overbound 14 measured adatoms by a mean 12% of their bonds (0.41 eV), and RPBE erred by 5%. Against nine measured enthalpies of reactions among main-group gases, the bare electronic energies were off by a mean 2% (0.16 eV) in r²SCAN+rVV10, 8% in RPBE, 5% in rev-vdW-DF2 and 2% in HSE06. Against four of tungsten's fluorides, which also lack spin–orbit coupling, r²SCAN+rVV10 overbound by a mean 7% (0.9 eV). Removal energies haven't been checked against measurements, and aren't etch rates. They can jump by several eV between coverages, with how well the hole heals. Of about 1,600 whose remaining atoms another calculation also reached, a fifth were over 10% lower with the rest in its lowest known form. RPBE's removal energies can be far below the others'. In one test each on Si, TiN and HfO₂, relaxing the slabs in RPBE at its own volume raised them by 1, 5 and 19% (up to 0.65 eV), which closed under a fifth of that difference. A second search, twice as hard and from another seed, ended over 0.05 eV a cell above or below the first in 3 of 78 plain overlayers, and in 33 of 76 rebuilt layers. Those 33 differed by a median 3% of the mean reaction energy (0.04 eV), and four by over 10%. On the same structures and one k-point, VASP differed from our DFT code by a mean 0.7% in both 173 reaction energies (0.01 eV) and 100 removal energies (0.03 eV). Lower structures can still have been missed. A rebuilt layer's shift of levels depends on the structure that its search ended in, which all the methods share. In 76 such layers a second search moved it by a mean 22% (0.24 eV) in r²SCAN+rVV10, and by up to 2 eV, with a change of sign. It moved 78 plain overlayers' shifts by a mean 4%, and seven of those by 0.05 to 0.5 eV.", "lowest_structure_in_r²SCAN+rVV10": "Back bonds broken in the cell: 6 (6 of them to the starting surface's bridging OH, NHₓ or F). Added atoms that lie beneath a neighbour, other than H on N, O or a halogen: 0. Still whole: 0 of the 6 HCl. Formed, and still on the surface: 2 H₂O and 2 NH₄⁺.", "reaction_energies_eV (negative is downhill)": [{"reaction": "HCl(g) → HCl(surface, split or whole)", "mean_from_the_starting_surface": {"r²SCAN+rVV10": -1.24, "RPBE": -0.73, "rev-vdW-DF2": -1.13, "HSE06": -0.99}, "methods_on_its_sign": "they agree", "mean_from_4_to_6_in_the_cell": {"r²SCAN+rVV10": -0.98, "RPBE": -0.34, "rev-vdW-DF2": -0.87, "HSE06": -0.69}}], "taking_off_an_atom": {"about": "The energy to take one atom of the surface into the gas, alone or with ligands from within 5 Å. PET-MAD-S ranked up to 12 unlike atoms that have enough within that reach, mostly with only their own and the nearest others, and DFT relaxed what the easiest of those left behind. That had no further search, so each value is an upper bound on its reaction's energy in this cell. A lone atom was taken from a modified site. Bonds and moves are net changes, since a like atom can drop into the hole. Only these products were tried.", "from_this_surface": [{"leaves_as": "GaCl₃(g)", "its_unpaired_electrons_in_r²SCAN+rVV10": 0, "energy_eV": {"r²SCAN+rVV10": 4.79, "RPBE": 2.39, "rev-vdW-DF2": 4.17, "HSE06": 3.81}, "methods_on_the_sign": "they agree", "bonds_cut": {"Ga–N": 3, "Ga–O": 1, "Ga–Cl": 1}, "net_bonds_gained_by_the_rest": {"Ga–N": 1, "O–H": 1, "N–H": -1}, "its_ligands": "It had none of its 3 ligands, and took 3 from other atoms.", "atoms_tried": 6, "largest_move_of_the_rest_Å": 2.36}, {"leaves_as": "NH₃(g)", "its_unpaired_electrons_in_r²SCAN+rVV10": 0, "energy_eV": {"r²SCAN+rVV10": 1.41, "RPBE": 0.72, "rev-vdW-DF2": 1.24, "HSE06": 1.17}, "methods_on_the_sign": "they agree", "bonds_cut": {"N–H": 1}, "net_bonds_gained_by_the_rest": {"Cl–H": 1}, "its_ligands": "It had 3 of its 3 ligands already.", "atoms_tried": 3, "largest_move_of_the_rest_Å": 3.61}]}, "the_modified_layer": {"about": "All in r²SCAN+rVV10, as means over each group. For the surface's own atoms, two numbers are the values before and after the modification. Bonds are judged by distance. A back bond joins two of the starting surface's atoms, other than H and terminal groups, and counts as broken once it's 25% longer or another atom has gone into it. ICOHP (more negative for a stronger covalent bond, and not a bond energy) and the bond order ICOBI come from our DFT code's own, still provisional projection, and compare only between bonds of the same elements. Bader's charges are left out where their basins are in doubt. Löwdin's depend on the projection, and show only trends. The starting surface already has atoms like the added ones, so which count as added, here and in the structure, goes only by matching their places, and differs from the net change. That also counts any contact that has only slipped across our limit for a bond, with hardly a move.", "added_atoms": [{"atoms": "4 Cl, bonded to 1 Ga", "height_over_those_Å": 2.09, "Bader_charge_e": -0.61, "Löwdin_charge_e": -0.25, "Cl–Ga": {"length_Å": 2.16, "ICOHP_eV": -7.01, "ICOBI": 0.87}}, {"atoms": "2 Cl, held by hydrogen bonds alone", "Bader_charge_e": -0.77, "Löwdin_charge_e": -0.63}, {"atoms": "5 H, bonded to 1 N", "height_over_those_Å": 0.2, "Bader_charge_e": 0.5, "Löwdin_charge_e": 0.35, "H–N": {"length_Å": 1.043, "ICOHP_eV": -8.34, "ICOBI": 0.75}}, {"atoms": "1 H, bonded to 1 O", "height_over_those_Å": -0.12, "Bader_charge_e": 0.63, "Löwdin_charge_e": 0.4, "H–O": {"length_Å": 0.982, "ICOHP_eV": -9.3, "ICOBI": 0.74}}], "net_change_in_the_count_of_H_atoms, by_their_bonds_to_atoms_other_than_H": {"H on N": 6}, "lowest_and_highest_added_atom_over_the_starting_top_Å": [-0.11, 3.32], "mean_distance_to_the_nearest_like_added_atom_Å": {"Cl": 3.41, "H": 2.02}, "the_surface's_atoms": [{"atoms": "4 Ga, bonded to 1 Cl of the added atoms", "rise_Å": 0.0, "Bader_charge_e": [1.75, 1.7], "change_of_Löwdin_charge_e": -0.12, "back_bonds_an_atom": {"before": 3.0, "kept": 2.5, "broken": 0.5}, "kept_back_bonds": {"to": "N", "length_Å": [1.945, 1.941], "ICOHP_eV": [-5.52, -5.56], "ICOBI": [0.644, 0.656]}}, {"atoms": "1 lifted N, bonded to 2 H of the added atoms", "rise_Å": 3.84, "Bader_charge_e": [-1.51, -1.12], "change_of_Löwdin_charge_e": 0.28, "back_bonds_an_atom": {"before": 3.0, "kept": 0.0, "broken": 3.0}}, {"atoms": "1 lifted N, bonded to 3 H of the added atoms", "rise_Å": 4.07, "Bader_charge_e": [-1.51, -1.14], "change_of_Löwdin_charge_e": 0.26, "back_bonds_an_atom": {"before": 3.0, "kept": 0.0, "broken": 3.0}}, {"atoms": "1 O, bonded to 1 H of the added atoms", "rise_Å": 0.8, "Bader_charge_e": [-1.26, -1.24], "change_of_Löwdin_charge_e": 0.06}], "broken_back_bonds_in_the_cell": 6, "held_by_hydrogen_bonds_alone": {"H₂O": 2, "NH₄⁺": 2, "Cl⁻": 2}}, "levels_eV": {"about": "The edges are the highest filled and lowest empty levels on the mesh, from the vacuum over the top face. The whole slab's are often states of its untreated back, so the upper half's take only levels with a third or more of their weight above about the starting slab's middle, and can jump by 1 eV or more as a level crosses that share. They are a thin slab's, which may be surface states, and aren't the bulk's ionisation energy or electron affinity.", "edges": {"r²SCAN+rVV10": {"before": {"whole_slab": [-6.52, -3.6], "upper_half": [-6.52, -3.6]}, "after": {"whole_slab": [-7.06, -5.14], "upper_half": [-7.06, -5.14]}}, "HSE06": {"before": {"whole_slab": [-7.1, -3.27], "upper_half": [-7.1, -3.27]}, "after": {"whole_slab": [-7.68, -4.84], "upper_half": [-7.68, -4.84]}}}, "rise_of_the_vacuum_level_over_the_held_atoms'_potential": {"r²SCAN+rVV10": 1.54, "RPBE": 1.52, "rev-vdW-DF2": 1.47, "HSE06": 1.57}}, "other_structures": {"others_that_r²SCAN+rVV10_relaxed_to_within_0.01_to_0.2_eV_a_cell": 5, "some_with_other_sites_or_bonds (which needn't be the next lowest)": [{"r²SCAN+rVV10_energy_above_this_one_eV_a_cell": 0.02, "added_atoms": "5 H bonded to 1 N; 3 Cl bonded to 1 Ga; 3 Cl held by hydrogen bonds alone; 1 H bonded to 1 O. Broken bonds of the surface's own: 6."}, {"r²SCAN+rVV10_energy_above_this_one_eV_a_cell": 0.18, "added_atoms": "4 Cl bonded to 1 Ga; 4 H bonded to 1 N; 2 Cl held by hydrogen bonds alone; 2 H bonded to 1 O. Broken bonds of the surface's own: 6."}, {"r²SCAN+rVV10_energy_above_this_one_eV_a_cell": 0.74, "added_atoms": "6 Cl bonded to 1 Ga; 5 H bonded to 1 N; 1 H bonded to 1 O. Broken bonds of the surface's own: 6."}]}, "structure": {"about": "Relaxed in r²SCAN+rVV10, in Cartesian Å, and without its 90 deepest atoms.", "cell": [[10.845, 0.0, 0.0], [-4.937, 9.095, 0.0], [0.0, 0.0, 33.0]], "added": ["Cl 2.21 8.70 18.84", "H 7.39 1.46 18.01", "H 1.33 6.98 17.97", "H 8.26 2.92 17.64", "H 0.48 5.59 17.28", "Cl -0.88 4.09 16.70", "H 7.81 1.90 16.43", "H 0.20 0.53 15.72", "Cl 5.58 0.12 15.50", "Cl 2.99 4.13 15.47", "Cl -1.91 7.10 15.44", "Cl 6.11 5.33 15.41"], "others": ["N 7.51 2.28 17.36", "H 6.63 2.78 17.27", "N 1.11 6.40 17.13", "H 3.16 8.10 17.13", "H 2.00 6.10 16.72", "H 0.67 7.03 16.46", "H 4.51 7.87 16.40", "O 3.55 7.78 16.27", "H -3.92 8.38 16.22", "O 6.08 8.65 15.83", "H 0.27 2.68 15.70", "H 8.39 0.21 15.44", "O 8.54 1.13 15.11", "O 0.59 2.12 14.96", "H -0.88 4.93 14.32", "H 4.72 8.02 14.26", "H 7.12 3.49 14.24", "H 1.56 0.53 14.19", "Ga 0.19 2.95 13.41", "Ga 5.77 6.03 13.38", "Ga 8.24 1.47 13.38", "Ga -2.29 7.58 13.37", "Ga 2.94 4.54 13.36", "Ga 5.41 0.04 13.35", "N -0.72 4.69 13.33", "N 4.82 7.72 13.28", "N 7.29 3.18 13.27", "N 1.75 0.19 13.24", "O 2.05 6.21 13.13", "O 4.51 1.68 13.04", "N -0.58 7.78 12.45", "Ga -2.45 4.54 12.45", "N -3.38 6.25 12.45", "N 4.64 4.74 12.45", "N 7.11 0.18 12.44", "Ga 0.31 6.06 12.43", "Ga 10.84 0.01 12.43", "N 1.86 3.24 12.42", "Ga 3.11 7.59 12.42", "N 9.91 1.70 12.41", "Ga 5.59 3.06 12.39", "Ga 2.77 1.55 12.37"]}, "run_times": ["r²SCAN+rVV10 relaxation of the starting surface in our DFT code, with other functionals' single points (132 atoms): 1,837 s on 16 vCPUs (Intel Xeon).", "r²SCAN+rVV10 relaxations of a gas in our DFT code, with other functionals' single points, 3 runs (2 to 4 atoms): 56 to 291 s each on 8 vCPUs (AMD EPYC).", "relaxations with the treatment undone, on the learned potential PET-MAD-S (1.6): 42 s on 16 vCPUs (AMD EPYC 9755).", "HSE06 single points in our DFT code, from r²SCAN+rVV10's states, 2 runs (132 to 144 atoms): 40 to 99 s each on one H100.", "basin hopping on the learned potentials PET-MAD-XS and PET-MAD-S (1.6), 6 runs (144 atoms): 2,933 to 4,811 s each on 16 vCPUs (AMD EPYC, Intel Xeon).", "random changes to structures, with no calculation: 11 s on 4 vCPUs (Intel Xeon).", "relaxations with a learned potential, and not DFT, 8 runs (144 atoms): 2 to 28 s each on one shared H100.", "r²SCAN+rVV10 relaxations of a coverage's candidates in our DFT code, with other functionals' single points, 3 runs (144 atoms): 1,644 to 3,359 s each on 16 vCPUs (AMD EPYC 9755, Intel Xeon).", "r²SCAN+rVV10 relaxations of the surfaces that products leave behind, in our DFT code, with other functionals' single points (140 atoms): 3,295 s on 16 vCPUs (AMD EPYC 9755)."]}